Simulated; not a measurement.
{"formula": "Ti4SnC2S", "space_group": "P-6m2", "property": "electric field gradients and quadrupole couplings", "method": {"name": "r²SCAN", "program": "dft", "known_error": "In our tests on 74 crystals, 83 quadrupole couplings of various elements lay typically 10% from the measured ones, and within 25% four times in five, though small ones can be far off."}, "notes": ["The gradients are for atoms at rest. Vzz is the tensor's principal value of largest size. A coupling is the size of eQVzz/h, for the isotope's tabulated quadrupole moment Q (Stone, IAEA, INDC(NDS)-0833, 2021). A site's number counts its element's sites in the structure's order.", "Spin–orbit coupling is left out, which can move the gradients at and beside Sn. In our tests it moved some heavy elements' by next to nothing, and Bi's in Bi₂Se₃ by over half."], "caution": "Some of these results are doubtful; see the notes after them.", "structure": {"cell": {"a": 3.179, "c": 12.49}, "sites": [["Ti", "2g", 0, 0, 0.3647], ["Ti", "2h", "1/3", "2/3", 0.1857], ["Sn", "1a", 0, 0, 0], ["C", "2i", "2/3", "1/3", 0.273], ["S", "1d", "1/3", "2/3", 0.5]], "relaxed_in": "r²SCAN", "starting_structure": "a calculated one from the Open Quantum Materials Database"}, "values": {"sites": {"Ti1": {"Vzz_1e21_V_per_m2": 0.25, "asymmetry": 0.0, "Vzz_axis": "along c", "isotope": "49Ti", "quadrupole_coupling_size_MHz": 1.49, "highest_NQR_line_MHz": 0.32}, "Ti2": {"Vzz_1e21_V_per_m2": 2.17, "asymmetry": 0.0, "Vzz_axis": "along c", "isotope": "49Ti", "quadrupole_coupling_size_MHz": 13.0, "highest_NQR_line_MHz": 2.78}, "Sn": {"Vzz_1e21_V_per_m2": -30.3, "asymmetry": 0.0}, "C": {"Vzz_1e21_V_per_m2": 0.27, "asymmetry": 0.0}, "S": {"Vzz_1e21_V_per_m2": 2.2, "asymmetry": 0.0, "isotope": "33S", "quadrupole_coupling_size_MHz": 3.7, "highest_NQR_line_MHz": 1.85}}}, "ground_state": {"method": "r²SCAN", "program": "dft", "energy_above_hull_meV_per_atom": 0, "magnetic_order": "none"}, "notes_on_the_results": {"notes": ["At Sn, C and S, a coarser mesh of k-points may change the gradient by up to a quarter, or by 0.04 × 10²¹ V/m² where it is small."]}, "run_times": {"this_property": ["r²SCAN single point with electric field gradients (8 atoms, 4,732 k-points): 17 s on 16 vCPUs (AMD EPYC).", "r²SCAN single point with electric field gradients (8 atoms, 2,000 k-points): 24 s on 4 vCPUs (AMD EPYC).", "Together these used 6.1 vCPU-minutes."]}}